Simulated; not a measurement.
{"formula": "Tl2MgNpS4", "space_group": "P2/m", "property": "refractive index and optical absorption", "method": {"name": "r²SCAN+rVV10 by independent particles, moved to HSE06's gap, without excitons, local fields, phonons or spin–orbit coupling", "program": "dft", "known_error": "We have no test on magnets, and in our tests on 54 other crystals with direct gaps over 1.2 eV, it missed the refractive index measured below the gap by 3% on average."}, "notes": ["In a magnet one shift for all transitions is crude, and those within an ion's own shell, which colour many such crystals, are missing. With Tl and Np, spin–orbit coupling could lower the edge by anything from almost nothing to about 1.2 eV, and no value from this spectrum is corrected for that. If p, d or f levels of Tl and Np form a band edge, spin–orbit coupling mixes them, which can brighten a weak or forbidden transition, though not one that parity forbids. r²SCAN+rVV10 misplaces the f levels of Np, so the transitions from or to them are unreliable.", "Spin–orbit coupling, which is left out, splits a partly filled f shell, and may change the gap and this spectrum markedly.", "The onsets share the error of HSE06's gap. We have no test on such magnets, and in our tests on four magnetic dioxides of actinides HSE06 missed the measured gap by 0.3 eV on average.", "The remaining notes are on the crystal's structure and ground state.", "A partly filled 5f shell has several states in r²SCAN, and a calculation can end in one that is up to 0.1 eV per atom above the lowest, with another gap and another ranking of the magnetic orders.", "The ground state's moments on neptunium are the spins alone, without the orbital moments that spin–orbit coupling brings. The real moments on neptunium, and their order, may be quite different, or they may vanish.", "r²SCAN puts the filled 5f levels of neptunium too high and the empty ones too low, so the real gap may be much wider than r²SCAN's.", "r²SCAN+rVV10 can choose the wrong magnetic order, or give one to a crystal that really has none."], "caution": "Some of these results are doubtful; see the notes after them.", "structure": {"cell": {"a": 6.636, "b": 3.964, "c": 7.799, "beta": 106.96}, "sites": [["Tl", "1a", 0, 0, 0], ["Tl", "1e", 0.5, 0.5, 0], ["Mg", "1f", 0, 0.5, 0.5], ["Np", "1g", 0.5, 0, 0.5], ["S", "2m", 0.2287, 0, 0.691], ["S", "2n", 0.2628, 0.5, 0.3011]], "relaxed_in": "r²SCAN+rVV10", "starting_structure": "a calculated one from the Alexandria database"}, "values": {"refractive_index_at_long_wavelengths": 2.66, "electronic_permittivity": 7.08, "refractive_index_at_589_nm": 2.95, "refractive_index_at_589_nm_by_polarisation": {"at 38° from a": 2.87, "along b": 2.94, "at 21° from c": 3.04}, "birefringence_at_long_wavelengths": 0.143, "birefringence_at_589_nm": 0.171, "abbe_number": null, "onset_of_direct_absorption_at_1_per_μm_eV": 2.22, "onset_above_band_gap_eV": 0.53, "onset_of_direct_absorption_at_10_per_μm_eV": 2.99, "direct_absorption_at_589_nm_per_μm": 0.082, "efficiency_of_an_ideal_solar_cell_0.5_μm_thick_by_direct_absorption_percent": 13.4}, "ground_state": {"method": "r²SCAN+rVV10", "program": "dft", "energy_above_hull_meV_per_atom": 31, "magnetic_order": "antiferromagnetic"}, "notes_on_the_results": {"notes": ["Every transition is moved up by 0.87 eV, which makes the least direct gap 2.00 eV, as in HSE06. The band gap in HSE06 is 1.70 eV, and without phonons nothing is absorbed between the two.", "The transition across r²SCAN+rVV10's least direct gap is forbidden or nearly so: its Kane energy 2|p|²/m is under 0.01 eV. The first transition at that point whose mean Kane energy is 1 eV or more lies 1.64 eV higher.", "The polarisations' onsets lie close together: their spread, from where one reaches 1 per μm to where all do, is 0.06 eV.", "Up to 9 eV, the mean ε₂, smoothed by 0.1 eV, has a peak of 11 at 5.9 eV.", "Light of 589 nm lies above the direct gap, so the index there is the real part of a complex one, which we haven't tested and which can change fast with the wavelength. The mean index rises by 0.1870 from 656 to 486 nm, for an Abbe number of 10.4, which doesn't count, since the crystal absorbs at or near those wavelengths.", "Sunlight (AM1.5G) offers 22.6 mA/cm² above the band gap of 1.70 eV, of which a film 500 nm thick on a mirror, with no reflection at its front, absorbs 10.6 by direct transitions. With only the radiative loss of a perfect absorber with that gap, a film's efficiency would be 13.4%. With so indirect a gap a real film also absorbs with a phonon's help, as silicon does, and could be far more efficient."]}, "run_times": {"this_property": ["HSE06 single point with band energies, 2 runs (16 atoms, 24 k-points, bands at 7 k-points, spin-polarised): 12 min each on 16 vCPUs (Intel Xeon).", "PBEsol+U single point, 2 runs (16 atoms, 8 k-points, spin-polarised): 22 s to 1.9 min each on 4 vCPUs (Intel Xeon).", "PBEsol+U search for the lowest filling of the orbitals (16 atoms, 8 k-points, spin-polarised, light settings): 1.8 min on 4 vCPUs (Intel Xeon).", "r²SCAN+rVV10 single point with independent-particle optics, 2 runs (16 atoms, 100 k-points, spin-polarised): 8.2 min (1 k-point for the optics, 48 empty bands) and 19 min (96 empty bands, k·p interpolation between the k-points) on 16 vCPUs (Intel Xeon).", "Together these used 14 vCPU-hours."]}}